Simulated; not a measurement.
{"formula": "Pd3CuAu4", "space_group": "C2/m", "property": "electric field gradients and quadrupole couplings", "method": {"name": "r²SCAN", "program": "our DFT code", "known_error": "These runs use's own PAW data, which differ from the ground state's."}, "notes": ["The gradients are for atoms at rest. Vzz is the tensor's principal value of largest size. A coupling is the size of eQVzz/h, for the isotope's tabulated quadrupole moment Q (Stone, IAEA, INDC(NDS)-0833, 2021). A site's number counts its element's sites in the structure's order.", "Spin–orbit coupling is left out, which can move the gradients at and beside Au. In our tests it moved some heavy elements' by next to nothing, and Bi's in Bi₂Se₃ by over half."], "caution": "Some of these results are doubtful; see the notes after them.", "values": {"sites": {"Pd1": {"Vzz_1e21_V_per_m2": 1.07, "asymmetry": 0.3, "isotope": "105Pd", "quadrupole_coupling_size_MHz": 17.1, "highest_NQR_line_MHz": 5.05}, "Pd2": {"Vzz_1e21_V_per_m2": -1.01, "asymmetry": 0.35, "isotope": "105Pd", "quadrupole_coupling_size_MHz": 16.0, "highest_NQR_line_MHz": 4.71}, "Cu": {"Vzz_1e21_V_per_m2": 0.94, "asymmetry": 0.18, "isotope": "63Cu", "quadrupole_coupling_size_MHz": 4.98, "highest_NQR_line_MHz": 2.5}, "Au1": {"Vzz_1e21_V_per_m2": -3.13, "asymmetry": 0.09, "Vzz_axis": "at 16° to its shortest bond (to Pd)", "isotope": "197Au", "quadrupole_coupling_size_MHz": 41.4, "highest_NQR_line_MHz": 20.8}, "Au2": {"Vzz_1e21_V_per_m2": 3.41, "asymmetry": 0.01, "Vzz_axis": "at 19° to its shortest bond (to Cu)", "isotope": "197Au", "quadrupole_coupling_size_MHz": 45.1, "highest_NQR_line_MHz": 22.5}}}, "structure": {"cell": {"a": 8.761, "b": 4.042, "c": 8.035, "beta": 117.27}, "sites": [["Pd", "2a", 0, 0, 0], ["Pd", "4i", 0.4988, 0, 0.2556], ["Cu", "2c", 0, 0, 0.5], ["Au", "4i", 0.2498, 0, 0.3777], ["Au", "4i", 0.2487, 0, 0.8709]], "relaxed_in": "r²SCAN", "starting_structure": "a calculated one from the Alexandria database"}, "ground_state": {"method": "r²SCAN", "program": "our DFT code", "energy_above_hull_meV_per_atom": 18, "magnetic_order": "none"}, "notes_on_the_results": {"notes": ["By Löwdin's projections in our DFT code, Au1's d orbitals hold 9.74 electrons, and dxy + dx²−y² − (dxz + dyz)/2 − dz² is +0.01, with z along the axis of Vzz; Au2's d orbitals hold 9.73 electrons, and dxy + dx²−y² − (dxz + dyz)/2 − dz² is 0.00, with z along the axis of Vzz. These counts move charge from anions to cations, so they compare only between sites with like neighbours, and to about 0.03 electron. A positive imbalance makes Vzz more positive, but uneven p orbitals, which aren't counted, often outweigh it.", "The gradient at Pd1 and Pd2 is what is left of large parts that cancel. In our repeats of gradients over 0.3 × 10²¹ V/m² that passed our other checks, our DFT code's and VASP's sizes differed by over a quarter at 3 of 36 sites of Pd.", "The gradient at Au1 and Au2 is less sure than the known error says. Those of linear gold(I) were 11 to 38% too small, and those of square-planar gold(III) up to 1.9 mm/s off, most of all where the measured one is near zero.", "At Pd1, Pd2 and Cu, a coarser mesh of k-points may change the gradient by up to a quarter, or by 0.04 × 10²¹ V/m² where it is small."]}, "run_times": {"this_property": ["Our DFT code, r²SCAN single point with electric field gradients (8 atoms, 3,200 k-points): 71 s on 16 vCPUs (Intel Xeon).", "Our DFT code, r²SCAN single point with electric field gradients on a coarser k-mesh as a check (8 atoms, 1,620 k-points): 1.9 min on 4 vCPUs (Intel Xeon).", "Our DFT code, r²SCAN single point (8 atoms, 720 k-points): 17 s on 16 vCPUs (AMD EPYC).", "Together these used 31 vCPU-minutes."]}}